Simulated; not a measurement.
{"formula": "CaMg4Ga2", "space_group": "P4_2/mnm", "property": "relaxed structure and formation energy", "method": {"name": "r²SCAN", "program": "dft", "known_error": "On alloys and other crystals with few anions or none in our tests, it missed measured formation enthalpies by 0.05 eV per atom and volumes by 1.5% on average. Its competing phases and elements may have used any of our builds. Put on one zero, their energies agreed within 0.13 meV per atom in nine of ten, but about one magnetic run in fifty ended in another state."}, "notes": ["A learned potential took the relaxation's first steps, and DFT finished it. No distortion of lower symmetry was looked for, except any that an order of spins or orbitals brings, so the crystal may be unstable against one.", "The hull is built from a list of measured and predicted phases of these elements, in the same method. Most of those were relaxed by a learned potential and then loosely by DFT, which in a few left the potential's cell as it was.", "The states at the Fermi level are averaged over about 0.1 eV.", "The formation energy is relative to fcc Ca, hcp Mg and α-Ga.", "Our list of phases has no other structure of this formula, so none was compared."], "structure": {"cell": {"a": 8.366, "c": 4.502}, "sites": [["Ca", "2a", 0, 0, 0], ["Mg", "8i", 0.1629, 0.5908, 0], ["Ga", "4f", 0.2795, 0.2795, 0]], "relaxed_in": "r²SCAN", "before_relaxation": {"source": "a calculated one from the Alexandria database", "space_group": "P4_2/mnm", "cell": {"a": 8.436, "c": 4.52}, "sites": [["Ca", "2a", 0, 0, 0], ["Mg", "8i", 0.16, 0.593, 0], ["Ga", "4f", 0.282, 0.282, 0]]}}, "values": {"formation_energy_eV_per_atom": -0.243, "energy_above_hull_meV_per_atom": 16, "cohesive_energy_eV_per_atom": 2.33, "band_gap_eV": 0.0, "states_at_fermi_level_per_eV_per_atom": 0.44, "unenhanced_sommerfeld_coefficient_mJ_per_K2_per_mol_of_atoms": 1.04, "density_g_per_cm3": 2.92, "volume_Å3_per_atom": 22.5, "magnetic_order": "none", "dimensions_of_bonding": 3, "is_polar": false, "nearest_neighbours_Å": {"Mg–Ga": 2.78, "Ca–Ga": 3.31}, "neighbours": {"Ca": "6 Ga (2 at 3.31 and 4 at 3.45 Å) and 12 Mg (4 at 3.68 and 8 at 3.69 Å)", "Mg": "3 Ga (1 at 2.78 and 2 at 2.79 Å), 6 Mg (1 at 2.91, 1 at 3.12 and 4 at 3.15 Å) and 3 Ca (1 at 3.68 and 2 at 3.69 Å)", "Ga": "6 Mg (2 at 2.78 and 4 at 2.79 Å) and 3 Ca (1 at 3.31 and 2 at 3.45 Å)"}, "lowest_mixture_of_other_formulas": [{"formula": "CaMg2Ga2", "space_group": "I4/mmm", "share_of_atoms": 0.714, "formation_energy_eV_per_atom": -0.363, "structure_is_from": "Alexandria"}, {"formula": "Mg", "share_of_atoms": 0.286}], "energy_above_that_mixture_meV_per_atom": 16}, "notes_on_the_results": {"notes": ["The relaxed crystal is itself among the listed phases, one from Alexandria.", "No lower state came from starting with parallel or opposed spins."]}, "run_times": {"relaxation_and_ground_state": ["The learned potential PET-MAD, first guess at the structure, which DFT may not use (14 atoms): 10 s on 4 vCPUs (Intel Xeon).", "r²SCAN single point, 11 runs: from 8 s (14 atoms, 128 k-points, light settings) to 63 s (28 atoms, 4×4×4 k-mesh, spin-polarised, light settings) on 4 vCPUs, summing to 5.9 min.", "r²SCAN relaxation (14 atoms, 160 k-points, 5 steps): 16 s on 4 vCPUs (AMD EPYC 9R45).", "r²SCAN single point with band energies (14 atoms, 160 k-points, bands at 93 k-points): 27 s on 16 vCPUs (Intel Xeon).", "Together these used 32 vCPU-minutes."]}}